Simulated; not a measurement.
{"property": "capture of carriers at a defect's level", "host": "wurtzite GaN", "formula": "GaN", "space_group": "P6_3mc", "defect": "Sn on a site of Ga next to an interstitial H", "symbol": "Sn_Ga–H_i", "level": "(+1/0)", "method": "Every value is calculated by DFT, and not measured, in our plane-wave PAW DFT code. Each is under its method's name: the screened hybrid HSE06; DD-r²SCAN, which is r²SCAN with a share of 1/ε∞ = 0.184 of unscreened exact exchange; the middle-range hybrid HISS; or plain r²SCAN, whose gap is too narrow. The cell has 156 sites, on r²SCAN's lattice, with one mean-value k-point and smooth cutoffs centred on 480 eV (HSE06 and HISS) and 510 eV (DD-r²SCAN and r²SCAN). Each charge's start came from a search of many sites, shapes and spins in r²SCAN and HSE06, on an earlier build. HSE06 relaxed those starts. To find two states that a downhill path joins, one charge's structure is then given the other charge and relaxed. Each method relaxed both states at those spins, and followed each along the line through the minima, with closed shells kept unpolarised. Lower electronic states were searched for at both minima's structures, and not at the other points. The points take a looser SCF tolerance than the default, which moved a test's energy by under 0.2 meV. Where the carrier leaves its orbital on the defect, the difference of the two curves is extended as a straight line. Levels have Kumagai and Oba's correction (Phys. Rev. B 89, 195205), and count from that method's own band edges. The ions beyond the cell are added, as a second vibration that a point charge displaces, to the relaxation energies, Huang–Rhys factors, light, barriers and cross-sections. Cross-sections follow Alkauskas, Yan and Van de Walle (Phys. Rev. B 90, 075202), on each method's anharmonic curves. All take HSE06's electron–phonon coupling with the bands within 26 meV of the edge, uncorrected for the cell's charge, and a point charge's Sommerfeld factor at HSE06's harmonic mean mass. That analysis is by our own code. There is no spin–orbit coupling, dispersion term, vibrational entropy or narrowing of the gap by vibrations.", "lab_check": {"result": "This kind missed most of the marks that were set before it was compared with measurements. Only its levels passed. The figures are HSE06's, mostly for Si, Ge and GaN, and no gate oxide or silicon nitride was checked.", "levels": "Passed in HSE06 and DD-r²SCAN, and missed in the other two. 55 of 57 were found, and missed by 0.13 eV on average (10% of the gap), and by up to 0.67. DD-r²SCAN's missed by 0.13, HISS's by 0.18 and r²SCAN's by 0.28. Differences within a host missed by 0.14 eV, which is 90% of their mean size, though those over 0.2 eV had the right sign in 93% of pairs. The only three in oxides (Ga₂O₃ and ZnO) were all about 0.4 eV too shallow (34 to 71% of their depth). HSE06's gaps of GaN and AlN are 8% too narrow, and the other hybrids' 5 to 16% too wide. Oxides' gaps may be further off.", "relaxation_energies": "Missed. 20 were too large by 0.17 eV on average (53% of the measured mean), as an offset and not a factor, and the other hybrids' were larger still. In GaN about 0.07 eV of that comes from how the measured ones are defined. Changes within a host were good to 28%, and those over 0.1 eV had the right sign in 96% of pairs. Ten phonon energies were 37% too low, largely as they leave out the ions beyond the cell.", "light": "Missed. All 16 energies were too low, by 0.45 eV on average (17%; DD-r²SCAN's missed by 12% and HISS's by 11%) and by up to 1.3 in ZnO, though changes over 0.2 eV within a host all had the right sign. Ten widths in GaN were within 11% on average, but their order was unreliable.", "cross_sections": "Missed badly. 30 of 44 got a value. The 16 that release under three times their relaxation energy were off by a median factor of 10, and by up to 10⁵. The other 14 were off by a median factor of about 6,000, and by up to 10¹⁰ or more, nearly all too low, as were all 7 at attractive centres.", "barriers": "Missed. The cross-sections' own had a value for only 11, which missed by 0.02 eV on average, or as much as their size. Of the 16 classical barriers on the curves, 8 were under 0.1 eV, and the rest were 0.12 to 2.3 eV. So a high barrier or a small cross-section here doesn't show that the real capture is slow."}, "known_error": "A random sample, of 69 levels of 25 defects, was repeated in HSE06 in a cell about twice as large, at one k-point. In gaps over 2 eV the levels moved by 0.3% of the gap on average, the relaxation energies by 1.5% of their mean and the barriers by 5% of theirs. In narrower gaps those were 1.3%, 7% and 27%, the last mostly in a few cases. Cross-sections typically moved under twofold, but at worst by over 10⁵ (in Ge). By the later, fuller set of those repeats, about one in nine distances between the minima, and one in seven Huang–Rhys factors, moved by 10% or more. Searching 26 crossings in all coordinates changed their barriers by about 20% of their mean, and lowered 5 by over 0.1 eV. In a small cell, VASP's HSE06 repeated 172 sums of the two relaxation energies to 0.3% of their mean in the wider gaps, and to 0.5% in the narrower. In one more it ended in another electronic state, and was 55% higher. A barrier that rests on an extended curve is rough. Searching 61 defects again, with three times the random moves, found a lower state at 7 of their 183 stable charges (4%).", "definitions": "Q is the mass-weighted distance along the straight line from the higher charge's minimum (x = 0) to the lower's (x = 1). A charge's relaxation energy is its energy at the other's structure above its own minimum. Its phonon energy is from the cell's curvature along Q about that minimum, and its Huang–Rhys factor counts the phonons in its relaxation. A barrier on the curves is the least classical energy at which the two states meet, with the carrier at its band's edge. Tunnelling or a crossing off the line can make a real activation energy far lower, and a repulsive centre's field adds to it. Marcus's is (released − λ)²/4λ, for the mean relaxation energy λ, where the two are within twofold. A capture is inverted if it releases more than the final charge's relaxation energy. Light's energies are vertical ones, between the level and that band's edge. They're given where they lie in the gap and both charges keep the carrier on the defect, and don't show that it glows. A width is at half height, for a Gaussian. It takes one vibration along the line for all those in the cell, and so is narrower than they would give wherever soft and stiff ones both take part. A cross-section is for direct capture by many phonons alone, into one final structure, and is the coefficient over √(3kT/m), with the density-of-states mass. It leaves out capture through excited or hydrogen-like states, other vibrations, Auger capture and light, so a real one can be far larger. The carrier is taken to be in its band, though many oxides trap holes by themselves. A host's atom between the sites, with an empty site beside it, has sometimes just swung aside by about 1 Å, with its bonds whole. A small v is a vacancy.", "notes_with_values_in_HSE06_unless_they_name_another_method": ["Some of these results are doubtful; see the notes after them."], "band_gap_eV": {"HSE06": 3.21, "DD-r²SCAN": 3.69, "HISS": 4.06, "r²SCAN": 2.36}, "level_above_valence_band_eV": {"HSE06": 2.1, "DD-r²SCAN": 2.38, "HISS": 2.54, "r²SCAN": 1.57}, "distance_between_the_minima_u½Å": {"HSE06": 2.11, "DD-r²SCAN": 2.11, "HISS": 2.1, "r²SCAN": 2.09}, "longest_move_of_an_atom_Å": {"HSE06": 0.28, "DD-r²SCAN": 0.28, "HISS": 0.27, "r²SCAN": 0.28}, "part_of_each_relaxation_energy_from_ions_beyond_the_cell_eV": 0.14, "states": [{"charge": 1, "net_spin_μB": 1, "structure_in_HSE06": "One Sn lies on a 4-fold site of Ga, with 4 N at 2.07 to 2.54 Å. One H lies between the sites, with 1 N at 1.03 Å. Those two atoms are 3.57 Å apart.", "relaxation_energy_eV": {"HSE06": 0.8, "DD-r²SCAN": 0.81, "HISS": 0.86, "r²SCAN": 0.74}, "phonon_energy_meV": {"HSE06": 35, "DD-r²SCAN": 35, "HISS": 37, "r²SCAN": 34}, "Huang_Rhys_factor": {"HSE06": 20.0, "DD-r²SCAN": 21.0, "HISS": 21.0, "r²SCAN": 19.0}}, {"charge": 0, "net_spin_μB": 0, "structure_in_HSE06": "One Sn lies on a 4-fold site of Ga, with 4 N at 2.14 to 2.72 Å. One H lies between the sites, with 1 N at 1.02 Å. Those two atoms are 3.74 Å apart.", "relaxation_energy_eV": {"HSE06": 0.83, "DD-r²SCAN": 0.85, "HISS": 0.92, "r²SCAN": 0.75}, "phonon_energy_meV": {"HSE06": 37, "DD-r²SCAN": 38, "HISS": 39, "r²SCAN": 36}, "Huang_Rhys_factor": {"HSE06": 20.0, "DD-r²SCAN": 20.0, "HISS": 21.0, "r²SCAN": 19.0}}], "electron_capture": {"reaction": "Sn_Ga–H_i(+1) + e⁻ → Sn_Ga–H_i(0)", "centre": "attractive", "energy_released_eV": {"HSE06": 1.12, "DD-r²SCAN": 1.32, "HISS": 1.52, "r²SCAN": 0.8}, "barrier_rests_on_an_extended_curve_in": "r²SCAN", "barrier_on_the_curves_eV": {"HSE06": 0.03, "DD-r²SCAN": 0.07, "r²SCAN": 0.0}, "Marcus's_barrier_eV": {"HSE06": 0.03, "DD-r²SCAN": 0.07, "HISS": 0.11, "r²SCAN": 0.0}, "emitted_light_eV": {"HSE06": 0.28, "DD-r²SCAN": 0.46, "HISS": 0.59}, "absorbed_light_that_frees_the_carrier_eV": {"HSE06": 1.91, "DD-r²SCAN": 2.13, "HISS": 2.38, "r²SCAN": 1.54}, "doubts_on_the_cross_section": "A value over 2.1e-13 cm² passes what s-wave scattering allows at 300 K, so it only shows that the capture is very fast.", "direct_multiphonon_cross_section_at_300_K_cm²": {"HSE06": 4.3e-13, "DD-r²SCAN": 1.5e-13, "HISS": 6.8e-14, "r²SCAN": 8e-13}, "its_range_among_the_hybrids_in_decades": 0.8, "in_HSE06": {"coupling_eV_per_u½Å": 0.14, "coupling_taken_at": "Sn_Ga–H_i(0)", "Sommerfeld_factor_at_300_K": 7.4, "coefficient_at_300_K_cm³_per_s": 1.1e-05, "cross_section_cm²": {"150 K": 7.3e-13, "450 K": 3.2e-13}, "its_activation_energy_near_300_K_eV": -0.02}}, "hole_capture": {"reaction": "Sn_Ga–H_i(0) + h⁺ → Sn_Ga–H_i(+1)", "centre": "neutral", "energy_released_eV": {"HSE06": 2.1, "DD-r²SCAN": 2.38, "HISS": 2.54, "r²SCAN": 1.57}, "Marcus's_barrier_eV": {"HSE06": 0.51, "DD-r²SCAN": 0.71, "HISS": 0.76, "r²SCAN": 0.23}, "emitted_light_eV": {"HSE06": 1.3, "DD-r²SCAN": 1.56, "HISS": 1.68, "r²SCAN": 0.83}, "its_width_at_0_K_eV": {"HSE06": 0.44, "DD-r²SCAN": 0.44, "HISS": 0.46, "r²SCAN": 0.42}, "absorbed_light_that_frees_the_carrier_eV": {"HSE06": 2.93, "DD-r²SCAN": 3.23, "HISS": 3.47, "r²SCAN": 2.32}, "direct_multiphonon_cross_section_at_300_K_cm²": {"HSE06": 7.7e-21, "DD-r²SCAN": 7.6e-23, "HISS": 1.7e-23, "r²SCAN": 8.7e-18}, "its_range_among_the_hybrids_in_decades": 2.7, "in_HSE06": {"coupling_eV_per_u½Å": 0.016, "coupling_taken_at": "Sn_Ga–H_i(+1)", "Sommerfeld_factor_at_300_K": 1.0, "coefficient_at_300_K_cm³_per_s": 7.7e-14, "cross_section_cm²": {"150 K": 1.7e-21, "450 K": 4.4e-20}, "its_activation_energy_near_300_K_eV": 0.09}}, "agreement_between_methods": {"the_level_lies": {"in the gap's upper half": "HSE06, DD-r²SCAN, HISS and r²SCAN"}, "the_lower_barrier_on_the_curves_is": {"the electron's": "HSE06, DD-r²SCAN, HISS and r²SCAN"}, "the_electron's_capture_is": {"inverted": "HSE06, DD-r²SCAN, HISS and r²SCAN"}, "the_hole's_capture_is": {"inverted": "HSE06, DD-r²SCAN, HISS and r²SCAN"}, "range_of_λ_among_the_hybrids_as_percent_of_its_mean": 9}, "atoms_in_HSE06": {"orbital_that_takes_the_carrier": "By Löwdin's projections at x = 0.5 and one k-point, which can make like atoms differ, it has 42% on Sn1 (mostly s), 10% on N4 (mostly p), 8% on N2 (mostly p), 8% on N3 (mostly p) and 7% on N1 (mostly s), and 3% on the half of the atoms that is furthest from the defect.", "bonds_and_near_distances_that_change_most_Å_from_+1_to_0": ["N1–Sn1 2.540 → 2.716", "N3–Sn1 2.072 → 2.138", "N2–Sn1 2.071 → 2.137", "N4–Sn1 2.082 → 2.140", "Ga1–N1 1.973 → 1.922", "Ga2–N1 1.968 → 1.930"], "columns": "atom | place at x = 0, in Å from the defect's middle | move to x = 1, in Å | moments at x = 0 and 1, in μB | Bader charges likewise", "nearest_atoms": ["Sn1 | -1.45 0.84 0.61 | 0.10 -0.06 0.00 | 0.38 0.00 | 1.63 1.20", "H1 | 1.45 -0.84 -0.61 | 0.20 -0.12 -0.14 | 0.03 0.00 | 0.33 0.28", "N1 | 0.61 -0.35 -0.26 | 0.22 -0.13 -0.12 | 0.10 0.00 | -1.54 -1.47", "N2 | -1.49 2.80 -0.07 | -0.03 0.01 0.01 | 0.09 0.00 | -1.65 -1.68", "N3 | -3.17 -0.11 -0.07 | -0.03 0.02 0.01 | 0.09 0.00 | -1.65 -1.68", "N4 | -1.50 0.87 2.69 | -0.04 0.03 0.05 | 0.11 0.00 | -1.65 -1.69", "N5 | 1.75 -2.89 -0.04 | 0.02 -0.04 0.01 | 0.01 0.00 | -1.69 -1.68", "N6 | 3.38 -0.07 -0.04 | 0.05 0.00 0.01 | 0.00 0.00 | -1.69 -1.68", "Ga1 | 0.14 -0.08 -2.16 | 0.01 -0.01 0.01 | 0.01 0.00 | 1.69 1.69", "Ga2 | 1.84 0.90 0.64 | -0.03 -0.04 -0.03 | 0.02 0.00 | 1.68 1.67", "Ga3 | 0.14 -2.04 0.63 | 0.02 0.04 -0.03 | 0.02 0.00 | 1.68 1.67", "Ga4 | 1.72 -2.86 -2.00 | 0.00 -0.01 0.01 | 0.00 0.00 | 1.69 1.68", "Ga5 | 3.34 -0.06 -2.01 | 0.01 0.01 0.01 | 0.00 0.00 | 1.69 1.68", "Ga6 | 3.34 -1.93 0.61 | 0.01 -0.01 0.00 | 0.00 0.00 | 1.69 1.68"]}, "curves_in_HSE06": {"columns": "x | Q in u½Å | the cell's energy in eV above its own minimum, of Sn_Ga–H_i(+1) | of Sn_Ga–H_i(0). Brackets mark a point that the curve leaves out, as one charge's electrons are changing their state there or before it, and a dash one that wasn't obtained.", "points": ["-2.66 | -5.61 | 2.455 | –", "-1.59 | -3.36 | 1.189 | (2.678)", "-0.98 | -2.06 | 0.572 | (2.064)", "-0.46 | -0.98 | 0.136 | 1.350", "0.00 | 0.00 | 0.000 | 0.689", "0.25 | 0.53 | 0.041 | 0.398", "0.50 | 1.05 | 0.163 | 0.180", "0.75 | 1.58 | 0.367 | 0.046", "1.00 | 2.11 | 0.652 | 0.000", "1.44 | 3.03 | 1.339 | 0.144", "1.89 | 3.99 | 2.294 | 0.602", "2.36 | 4.97 | 3.493 | 1.400", "2.85 | 6.01 | (4.812) | 2.598"]}, "host_crystal": {"primitive_cell_Å": ["3.1839 0.0000 0.0000", "-1.5920 2.7574 0.0000", "0.0000 0.0000 5.1846"], "supercell_matrix": [[3, -1, 1], [-2, -3, 2], [1, -2, -2]], "nearest_image_Å": 12.6, "means_over_directions_in_r²SCAN": {"optical_permittivity": 5.43, "static_permittivity": 9.95, "mean_longitudinal_optical_phonon_meV": 91}, "masses_of_one_band_and_valley_in_HSE06": {"electron": {"density_of_states": 0.2, "harmonic_mean": 0.2}, "hole": {"density_of_states": 1.4, "harmonic_mean": 0.51}}}, "notes_on_the_results": {"notes_with_values_in_HSE06_unless_they_name_another_method": ["Sn_Ga–H_i(+1) is never the lowest charge (a negative U), by at least 0.47 eV: +2 and 0 are equal at 2.10 eV from the valence band's edge.", "This Sn_Ga–H_i(0) lies 0.47 eV above the lowest that was found at that charge, and so is metastable. The level between the two charges' lowest states is at 1.63 eV from the valence band's edge."]}, "run_times": ["HSE06 relaxation and search for lower electronic states in our DFT code, 4 runs (157 atoms): 22 to 32 s each on one H100.", "HSE06 in our DFT code: both charges' relaxations, the points of both curves, and the searches for lower electronic states (157 atoms): 204 s on one H100.", "HSE06 relaxation of the perfect supercell, and band edges in the primitive cell, in our DFT code (156 atoms): 19 s on one H200.", "HSE06 electron–phonon couplings with the band edges in our DFT code (157 atoms): 115 s on one H100.", "DD-r²SCAN in our DFT code: both charges' relaxations, the points of both curves, and the searches for lower electronic states (157 atoms): 227 s on one H100.", "DD-r²SCAN relaxation of the perfect supercell, and band edges in the primitive cell, in our DFT code (156 atoms): 17 s on one H200.", "HISS in our DFT code: both charges' relaxations, the points of both curves, and the searches for lower electronic states (157 atoms): 212 s on one H100.", "HISS relaxation of the perfect supercell, and band edges in the primitive cell, in our DFT code (156 atoms): 28 s on one H200.", "r²SCAN in our DFT code: both charges' relaxations, the points of both curves, and the searches for lower electronic states (157 atoms): 697 s on 32 vCPUs (Intel Xeon 6975P-C).", "r²SCAN relaxation of the perfect supercell, and band edges in the primitive cell, in our DFT code (156 atoms): 12 s on one H200."]}